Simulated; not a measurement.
{"formula": "C8H6ClN3O2S4", "space_group": "P-1", "property": "effective masses", "method": {"name": "r²SCAN+rVV10 without spin–orbit coupling or phonons, as the bare bands' conductivity masses, averaged over each edge's carriers at 300 K", "program": "The DFT code and BoltzTraP2 26.3.1"}, "notes": ["A carrier's mass is the harmonic mean over directions.", "The distance to the next band is the least at one k-point, among the states within 0.1 eV of the edge.", "A density-of-states mass gives the effective density of states at 300 K, and can lie under the conductivity mass where a band isn't parabolic.", "Values are capped at 50 mₑ. A heavier mass is only rough, and the interpolation's noise can make it far too light.", "Coordinates of k are in the reciprocal axes of the conventional cell."], "caution": "The crystal's structure or ground state is in some doubt; see the notes after the results.", "structure": {"cell": {"a": 8.06, "b": 9.029, "c": 9.727, "alpha": 112.28, "beta": 95.73, "gamma": 100.8}, "sites": [["C", "2i", 0.015, 0.2409, 0.1983], ["C", "2i", 0.0772, 0.6962, 0.8885], ["C", "2i", 0.1961, 0.5178, 0.9376], ["C", "2i", 0.2126, 0.224, 0.7751], ["C", "2i", 0.2384, 0.6235, 0.5268], ["C", "2i", 0.2463, 0.37, 0.9132], ["C", "2i", 0.2514, 0.6527, 0.086], ["C", "2i", 0.4715, 0.1514, 0.4366], ["H", "2i", 0.1705, 0.5287, 0.5587], ["H", "2i", 0.1794, 0.728, 0.5559], ["H", "2i", 0.2438, 0.5725, 0.4066], ["H", "2i", 0.3368, 0.095, 0.3839], ["H", "2i", 0.4497, 0.9379, 0.5939], ["H", "2i", 0.4855, 0.2124, 0.5591], ["O", "2i", 0.3411, 0.6542, 0.1963], ["O", "2i", 0.4379, 0.7912, 0.7959], ["N", "2i", 0.0906, 0.1867, 0.2676], ["N", "2i", 0.0999, 0.547, 0.8325], ["N", "2i", 0.266, 0.0958, 0.7726], ["S", "2i", 0.1692, 0.8204, 0.0787], ["S", "2i", 0.365, 0.3513, 0.0604], ["S", "2i", 0.3709, 0.1109, 0.9298], ["S", "2i", 0.4537, 0.6961, 0.6334], ["Cl", "2i", 0.106, 0.2118, 0.6084]], "relaxed_in": "r²SCAN+rVV10", "starting_structure": "a measured one from the Crystallography Open Database"}, "values": {"electron_mass_mₑ": 5.4, "electron_masses_by_direction_mₑ": {"at 2° from b": 1.9, "at 9° from a": 34, "normal to the ab plane": "over 50"}, "electron_density_of_states_mass_mₑ": 9.5, "effective_density_of_conduction_states_at_300_K_per_cm3": 7.4e+20, "conduction_bottom_at": "zone-boundary point k = (0, 0.5, 0)", "distance_to_the_next_conduction_band_eV": 0.09, "hole_mass_mₑ": 20, "hole_masses_by_direction_mₑ": {"at 2° from a": 8.3, "at 18° from b": "over 50", "at 16° from the normal to the ab plane": "over 50"}, "hole_density_of_states_mass_mₑ": 13, "effective_density_of_valence_states_at_300_K_per_cm3": 1.1e+21, "valence_top_at": "zone-boundary point k = (0, 0.5, 0)", "distance_to_the_next_valence_band_eV": 0.0}, "ground_state": {"method": "r²SCAN+rVV10", "program": "dft", "energy_above_hull_meV_per_atom": 363, "magnetic_order": "none"}, "notes_on_the_results": {"notes": ["Electrons, whose edge lies at the zone-boundary point k = (0, 0.5, 0): 1.93 mₑ at 2° from b, 33.5 at 9° from a and 540 normal to the ab plane, with a harmonic mean of 5.44. Their density-of-states mass, with all bands and valleys, is 9.51 mₑ. At the edge's own wavevector, the next band lies 0.19 eV higher. Among the states within 0.1 eV of the edge, that vertical distance falls to about 0.09 eV.", "Holes, whose edge lies at the zone-boundary point k = (0, 0.5, 0): 8.29 mₑ at 2° from a, 52 at 18° from b and 120 at 16° from the normal to the ab plane, with a harmonic mean of 20.3. Their density-of-states mass, with all bands and valleys, is 12.7 mₑ. At the edge's own wavevector, the next band lies 0.24 eV lower. Among the states within 0.1 eV of the edge, that vertical distance falls to zero.", "The remaining notes are on the crystal's structure and ground state.", "Its volume ends 5% smaller than in the measured structure from which it began. The calculation leaves out thermal and zero-point expansion.", "In our tests on crystals of molecules, so narrow a gap in r²SCAN+rVV10 was typically 25 to 40% narrower than HSE06's, which may itself be too narrow."], "on_the_method": {"known_error": "We have no test on crystals of molecules or on bands as narrow as its electrons' and holes', whose masses depend strongly on the functional, and whose real carriers often hop as small polarons."}}, "run_times": {"this_property": ["r²SCAN+rVV10 single point with band energies, 6 runs (48 atoms, 18 k-points): from 10 s (bands at 2 k-points) to 95 s (bands at 320 k-points) on 16 vCPUs (Intel Xeon), summing to 4.7 min.", "BoltzTraP2, band interpolation and Boltzmann transport (48 atoms, 5 bands, 417 irreducible k-points): 4 s on 4 vCPUs (AMD EPYC).", "Together these used 75 vCPU-minutes."]}}